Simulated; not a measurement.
{"formula": "SrAg6Sn6", "space_group": "Immm", "property": "plasma frequency and Fermi velocity", "method": {"name": "r²SCAN", "program": "The DFT code and BoltzTraP2 26.3.1", "known_error": "In our tests on 28 metals, its plasma frequencies missed the measured ones by 13% in the median and were mostly too high, most of all in the magnets Fe and FeSn, at 1.7 and 2.6 times the measured."}, "notes": ["BoltzTraP2 interpolated the bands from 2178 irreducible k-points. The sums over the Fermi surface are at 300 K, without spin–orbit coupling. The plasma frequency is Drude's, unscreened. All electrons are taken to have one mean free path λ, which isn't calculated. Correlations that make electrons heavier are left out.", "The remaining notes are on the crystal's structure and ground state.", "r²SCAN puts grey tin, the reference for Sn, about 0.1 eV per atom too far below white tin, the metal (against the real difference in Mehl et al., arXiv:2010.07168). So a metal's formation energy can be about 0.1 eV too high for each Sn atom, as our fit to measured intermetallics also finds, with a wide scatter. That changes its energy above the hull only where elemental Sn is a competing phase."], "values": {"plasma_frequency_eV": 4.74, "rms_fermi_velocity_1e5_m_per_s": 7.7, "resistivity_times_mean_free_path_1e-16_ohm_m2": 18.0, "lowest_plasma_frequency_eV": 4.2, "highest_plasma_frequency_eV": 5.1, "resistivity_times_mean_free_path_along_best_axis_1e-16_ohm_m2": 15.6, "resistivity_times_mean_free_path_along_worst_axis_1e-16_ohm_m2": 24.0}, "structure": {"cell": {"a": 5.981, "b": 9.635, "c": 10.196}, "sites": [["Sr", "2a", 0, 0, 0], ["Ag", "4h", 0, 0.2563, 0.5], ["Ag", "8k", 0.25, 0.25, 0.25], ["Sn", "4g", 0, 0.3482, 0], ["Sn", "4i", 0, 0, 0.3416], ["Sn", "4j", 0.5, 0, 0.1731]], "relaxed_in": "r²SCAN", "starting_structure": "a calculated one from the Alexandria database"}, "ground_state": {"method": "r²SCAN", "program": "dft", "energy_above_hull_meV_per_atom": 71, "magnetic_order": "none"}, "notes_on_the_results": {"notes": ["The plasma frequency is 5.10 eV along c, 4.88 along a and 4.20 along b, with a root mean square of 4.74. On their own k-mesh, these sums have 0.33 states per eV and atom at the Fermi level.", "The resistivity times λ is 15.6 × 10⁻¹⁶ Ω m² along c, 16.5 along a and 24.0 along b, with a harmonic mean of 18.0."]}, "run_times": {"this_property": ["r²SCAN single point with band energies, 11 runs (13 atoms, 160 k-points): from 11 s (bands at 51 k-points) to 59 s (bands at 832 k-points) on 16 vCPUs (AMD EPYC), summing to 7.1 min.", "BoltzTraP2, band interpolation and Boltzmann transport, 5 runs (13 atoms): from 6 s (5 bands, 51 irreducible k-points) to 35 s (6 bands, 2,178 irreducible k-points) on 4 vCPUs (AMD EPYC), summing to 67 s.", "Together these used 2.0 vCPU-hours."]}}